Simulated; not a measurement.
{"formula": "YH3", "space_group": "P6_3cm", "property": "surface energy and band edges", "of": {"face": "(0 0 0 1)", "terminations": ["3 H, with 2 H at 0.75 Å beneath it as cut", "3 H, with H at 0.62 Å beneath it as cut"]}, "method": {"name": "r²SCAN on a slab", "program": "dft"}, "notes": ["The cut breaks 17.3 Y–H (2.26 Å) bonds per nm², for the two new faces together.", "The slab's two sides differ, so its energy and stress are their means, and any pair of numbers is in the order of the terminations.", "The slab is bare and stoichiometric. A learned potential (PET-OMat) chose its cut."], "caution": "Some of these results are doubtful; see the notes after them.", "values": {"mean_surface_energy_J_per_m2": null, "ionisation_energy_eV": null, "electron_affinity_eV": null}, "structure": {"cell": {"a": 6.331, "c": 6.607}, "sites": [["Y", "6c", 0.3292, 0, 0], ["H", "2a", 0, 0, 0.0651], ["H", "4b", "1/3", "2/3", 0.4545], ["H", "6c", 0.3001, 0, 0.3403], ["H", "6c", 0.3571, 0, 0.6586]], "relaxed_in": "r²SCAN", "starting_structure": "a calculated one from the Materials Project", "slab": {"atoms": 72, "thickness_A": 19.8, "surface_cell": {"a": 6.33, "b": 6.33, "gamma": 120.0}}}, "ground_state": {"method": "r²SCAN", "program": "dft", "energy_above_hull_meV_per_atom": 0, "magnetic_order": "none"}, "notes_on_the_results": {"notes": ["As cut, the slab seems to have an electric field inside, from a polar cut or from charge that passes between its sides, and it wasn't relaxed. Another termination of this face needn't have one. Such a field tilts a slab's levels, and makes its energy depend on its thickness. So its figures are unreliable, and none is given as a value.", "The remaining notes are on the crystal's structure and ground state.", "In r²SCAN, a gap as narrow as this crystal's is often half the real one, or less."], "on_the_method": {"known_error": "None applies, since it gives no value."}}, "run_times": {"this_property": ["The learned potential PET-OMat, first guess at the structure, which DFT may not use (24 atoms): 10 s on 4 vCPUs (AMD EPYC).", "The learned potential PET-OMat, screening and relaxations of candidate slabs, 5 runs: from 1.9 min (at most 128 atoms, 1 face) to 5.8 min (at most 128 atoms, 9 faces) on 16 vCPUs, summing to 17 min.", "r²SCAN single point, 8 runs: from 8 s (48 atoms, 25 k-points, cell with vacuum) to 1.9 min (120 atoms, 10 k-points, cell with vacuum) on 16 vCPUs, summing to 4.3 min.", "r²SCAN single point, 4 runs: from 21 s (24 atoms, 150 k-points) to 45 s (24 atoms, 175 k-points) on 4 vCPUs (Intel Xeon), summing to 2.2 min.", "r²SCAN relaxation in a fixed cell, 5 runs (cell with vacuum): from 21 s (48 atoms, 16 k-points, 4 steps) to 69 s (72 atoms, 16 k-points, 5 steps) on 16 vCPUs, summing to 3.9 min.", "r²SCAN single point with band energies, 2 runs (cell with vacuum): 60 s (72 atoms, 25 k-points, bands at 16 k-points) and 1.9 min (144 atoms, 15 k-points, bands at 14 k-points) on 16 vCPUs.", "r²SCAN single point with band energies, 2 runs (24 atoms, bands at 1 k-point): 17 s (100 k-points) and 18 s (5×5×5 k-mesh) on 4 vCPUs (Intel Xeon).", "HSE06 single point (24 atoms, 100 k-points): 27 s on 16 vCPUs (AMD EPYC).", "HSE06 single point with band energies (24 atoms, 100 k-points, bands at 3 k-points): 53 s on 16 vCPUs (AMD EPYC).", "HSE06 single point, 2 runs (cell with vacuum): 24 s (48 atoms, 9 k-points) and 68 s (96 atoms, 6 k-points) on 16 vCPUs (AMD EPYC).", "Together these used 8.4 vCPU-hours.", "These runs were for 4 cuts of its faces together."]}}